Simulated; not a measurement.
{"formula": "Y3Rh2AgIn3", "space_group": "P-62m", "property": "electron–phonon coupling and superconductivity", "method": {"name": "Harmonic phonons and their coupling to the electrons by linear response in r²SCAN, without spin–orbit coupling, and then the isotropic Eliashberg equations, with an assumed μ* of 0.13, the conventional value (arXiv:cond-mat/9604124), which we take at the phonons' root mean square energy", "program": "dft", "known_error": "In our tests on 39 superconductors it gave 0.3 to 5.5 times the measured transition temperature, and typically 1.3 times, on 20 its λ was typically 1.5 times the value inferred from experiment, and a few metals that hardly superconduct, or don't, got transitions of up to 12 K."}, "notes": ["The mesh of phonons stands for a supercell 12 Å wide. The electrons' smearing of 0.4 eV, with which the phonons were calculated, can hide a weak charge-density wave. For the sums over the Fermi surface, the phonons and their coupling were interpolated onto a much denser mesh.", "Our own script gets the gap at 0 K, which is Δ and not 2Δ, from the isotropic transition by Mitrović's fit, the coherence length from that gap, and the penetration depth from λ and the plasma energy, as means over directions for a crystal without defects."], "caution": "Some of these results are doubtful; see the notes after them.", "structure": {"cell": {"a": 7.674, "c": 3.837}, "sites": [["Y", "3f", 0.4119, 0, 0], ["Rh", "2d", "1/3", "2/3", 0.5], ["Ag", "1a", 0, 0, 0], ["In", "3g", 0.7323, 0, 0.5]], "relaxed_in": "r²SCAN", "starting_structure": "a calculated one from the Open Quantum Materials Database"}, "values": {"electron_phonon_coupling_lambda": 0.44, "lambda_by_the_element_that_moves": {"Y": 0.13, "Rh": 0.1, "Ag": 0.05, "In": 0.15}, "three_lowest_branches_share_of_lambda_percent": 25, "most_strongly_coupled_share_of_the_zone_that_gives_half_of_lambda_percent": 44, "superconducting_temperature_K": 0.4, "superconducting_temperature_at_other_mu_star_K": {"0.10": 0.8, "0.16": 0.16}, "superconducting_temperature_anisotropic_K": 0.39, "superconducting_temperature_by_mcmillans_formula_K": 0.46, "superconducting_temperature_by_allen_and_dynes_formula_K": 0.47, "superconducting_gap_meV": 0.06, "london_penetration_depth_nm": 57, "coherence_length_nm": 1200, "sommerfeld_coefficient_with_phonon_enhancement_mJ_per_K2_per_mol_of_formula_units": 17, "states_of_both_spins_at_fermi_level_per_eV_per_atom": 0.57, "plasma_energy_eV": 4.2, "root_mean_square_fermi_speed_1e6_m_per_s": 0.5, "coupling_weighted_logarithmic_mean_phonon_energy_meV": 11, "coupling_weighted_root_mean_square_phonon_energy_meV": 13, "lambda_times_mean_square_phonon_energy_meV2": 74, "phonon_energy_below_which_half_of_lambda_lies_meV": 12, "highest_phonon_energy_meV": 23}, "ground_state": {"method": "r²SCAN", "program": "dft", "energy_above_hull_meV_per_atom": 13, "magnetic_order": "none"}, "notes_on_the_results": {"notes": ["The density of states is averaged over much less than 0.1 eV, and a mean over that range differs from it.", "The anisotropic transition temperature is from equations that let the gap vary over the Fermi surface, and follow the density of states away from the Fermi level. At a quarter of that temperature, the middle 90% of the states at the Fermi level have gaps of 0.048 to 0.068 meV, a spread of 35% of their mean. With a transition under 1 K, that spread is unsure, and isn't among the values.", "With an eighth of the points on the mesh for the Fermi surface, λ comes out within 1%, and the transition within 0.1 K. The full mesh's density of states is within 3% of the converged one. The phonons' own mesh wasn't refined. At q = (0, 0, 0.5) and q = (0.5, 0, 0.5) in the reciprocal axes of the cell that is given, where a distortion would double the primitive cell, the phonons are merely interpolated, so an instability there could be missed."]}, "run_times": {"this_property": ["r²SCAN single point, 2 runs (9 atoms): 5 s (54 k-points) and 27 s (637 k-points) on 4 vCPUs.", "r²SCAN relaxation (9 atoms, 250 k-points, 5 steps): 15 s on 4 vCPUs (AMD EPYC).", "r²SCAN relaxation (9 atoms, 637 k-points, 6 steps): 21 s on 16 vCPUs (Intel Xeon).", "r²SCAN DFPT electron–phonon coupling with its ground state, Boltzmann resistivity and Eliashberg equations (9 atoms, 324 k-points, 12-point q-mesh, 6,144-point fine k- and q-mesh): 12 min on 60 vCPUs (Intel Xeon).", "Together these used 12 vCPU-hours."]}}